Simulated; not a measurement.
{"series": "N₂ through sheets with a divacancy", "what_changes": "the sheet", "about": "These values are gathered from the members' own records, and the series may have further members that aren't given here. A pair of members is compared in the methods that have both. The methods disagree on it if two put it in opposite orders, each by more than any stated margin, and it's otherwise too close to tell if one is within that margin. Signs are counted likewise. A percentage is null where the mean size is within the margin. Agreement between methods doesn't show that they're right.", "quantities": [{"quantity": "the lowest unbonded minimum that was found at the opening before any hump of the way through, from above, over the free gas and the empty sheet (negative where it binds), in eV", "methods_and_checks": ["Plane-wave PAW DFT in VASP 6.6.1, on a neutral, free-standing sheet. r²SCAN+rVV10 (in TaS₂ and NbS₂, rev-vdW-DF2) relaxed the minima and paths, which the learned potential PET-MAD-S 1.6 proposed, and the other functionals are single points at its structures. Energies are static, with no zero-point terms. This kind missed four of its five marks against measurements, in r²SCAN+rVV10, one of them only for want of two rates. The barriers out of bilayer silica's cage for Ar, Kr and Xe are 1% under, 11% over and 22% over those that we infer from release temperatures on Ru (Zhong et al., Adv. Funct. Mater. 29, 1806583), so their rise from Ar to Xe is 57% too steep. Ten wells on graphene are 19% deeper in all than values scaled from graphite's, and neon's twice as deep. Three wells' heights are within 4%. Of twelve measured limits on rates through perfect sheets, ten are met, and for two we have no rate. We found no measured barrier for a known vacancy, boundary or hole, so those are unchecked. The search can miss a lower path or minimum. Eight random cases were searched again, harder and from another seed: seven gave the same within 2 meV, and one a top 16% higher. In cells 1.8 times as large, three cases on graphene and h-BN had tops and wells within 7%. The other functionals are at the main one's lattice constant, so part of their spread is strain. In graphene and h-BN, RPBE gains about 0.8 eV for each Å by which the sheet's bonds lengthen in all, which can be most of a low barrier, and rev-vdW-DF2 a third of that. On the chalcogenides that turns the relaxations' noise into up to 0.01 eV, or all of helium's well. "], "members": [{"member": "graphene", "r²SCAN+rVV10": -0.131, "HSE06+D3(BJ)": -0.123, "rev-vdW-DF2": -0.123, "RPBE+D3(0)": -0.111}, {"member": "monolayer h-BN", "r²SCAN+rVV10": -0.118, "HSE06+D3(BJ)": -0.114, "rev-vdW-DF2": -0.112, "RPBE+D3(0)": -0.102}], "agreement": {"margin": 0.02, "all methods": {"on_each_member's_sign": {"agree": 2, "disagree": 0}, "on_each_pair's_order": {"agree": 0, "disagree": 0, "too_close_to_tell": 1}}, "HSE06+D3(BJ) against r²SCAN+rVV10": {"on_each_member's_sign": {"agree": 2, "disagree": 0}, "on_each_pair's_order": {"agree": 0, "disagree": 0, "too_close_to_tell": 1}, "mean_difference": 0.006, "mean_absolute_difference_as_percent_of_the_mean_size": 4.8, "mean_absolute_difference_in_changes_between_members_as_percent_of_their_mean_size": null}, "rev-vdW-DF2 against r²SCAN+rVV10": {"on_each_member's_sign": {"agree": 2, "disagree": 0}, "on_each_pair's_order": {"agree": 0, "disagree": 0, "too_close_to_tell": 1}, "mean_difference": 0.007, "mean_absolute_difference_as_percent_of_the_mean_size": 5.6, "mean_absolute_difference_in_changes_between_members_as_percent_of_their_mean_size": null}, "RPBE+D3(0) against r²SCAN+rVV10": {"on_each_member's_sign": {"agree": 2, "disagree": 0}, "on_each_pair's_order": {"agree": 0, "disagree": 0, "too_close_to_tell": 1}, "mean_difference": 0.018, "mean_absolute_difference_as_percent_of_the_mean_size": 14.5, "mean_absolute_difference_in_changes_between_members_as_percent_of_their_mean_size": null}}}]}